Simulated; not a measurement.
{"formula": "Ag2CuSbSe4", "space_group": "I-42m", "property": "phonon spectrum", "method": {"name": "harmonic phonons by finite displacements in r²SCAN+rVV10", "program": "The DFT code for the forces and phonopy 4.13 for the interpolation, with our own scripts for the force constants and sums", "known_error": "In our tests on crystals that r²SCAN makes metals without moments, the entropy at 298 K was typically 2% from the measured one and at worst 13% too low (13 crystals), the highest optical frequency at Γ, without any longitudinal shift, typically 4% and at worst 14% (14), and the zone's boundary wasn't tested."}, "notes": ["The force constants are from frozen waves at 4 distinct wavevectors, on a superlattice that is at least 11 Å across. The softest waves were calculated again with more k-points.", "The electrons are smeared by 0.15 eV, which weakens any anomaly that comes from the Fermi surface.", "The sums over the modes are given whether or not the crystal survives to each temperature, and leave out anharmonicity, thermal expansion and the electrons' part.", "The k-points can move a metal's low modes far: in our tests a denser mesh raised one by half in one metal, and made a large imaginary one real in another.", "An instability that the Fermi surface causes between the calculated wavevectors could be missed, as could a weak one to a uniform strain.", "The Debye temperature is that of a Debye spectrum with the same mean frequency, and can lie far from the usual one, which rests on the sound waves.", "The dispersion's lines are in the reciprocal axes of the conventional cell, and run from Γ up to the wave that doubles the primitive cell. A point with * is interpolated, which is least sure for the lowest branches, and can make a real mode imaginary.", "Wavevectors q are in the reciprocal axes of the conventional cell.", "The values leave out spin–orbit coupling.", "The remaining notes are on the crystal's structure and ground state.", "r²SCAN+rVV10 puts Cu's and Ag's filled d levels too high, so such a compound's gap is typically 0.6 to 1.1 eV too narrow, and can close."], "caution": "Some of these results are doubtful; see the notes after them.", "structure": {"cell": {"a": 5.709, "c": 12.429}, "sites": [["Ag", "4d", 0, 0.5, 0.25], ["Cu", "2a", 0, 0, 0], ["Sb", "2b", 0, 0, 0.5], ["Se", "8i", 0.2373, 0.2373, 0.1165]], "relaxed_in": "r²SCAN+rVV10", "starting_structure": "a calculated one from the Alexandria database"}, "values": {"has_imaginary_modes": null, "highest_frequency_cm-1": 224, "optical_frequencies_at_gamma_cm-1": [32, 32, 38, 47, 47, 71, 119, 119, 128, 142, 142, 146, 151, 176, 179, 185, 185, 188, 203, 203, 217], "frequencies_at_zone_boundary_cm-1": {"q = (0, 0, 1)": [8, 22, 22, 36, 36, 45, 45, 58, 86, 92, 120, 120, 142, 142, 161, 162, 173, 180, 184, 184, 184, 207, 207, 224], "q = (1/2, 0, 1/2)": [21, 27, 34, 37, 44, 51, 57, 68, 90, 101, 113, 114, 147, 150, 162, 164, 168, 173, 179, 188, 190, 206, 212, 215], "q = (1/2, 1/2, 0)": [21, 26, 29, 32, 34, 43, 47, 51, 92, 108, 109, 112, 140, 144, 161, 163, 171, 176, 186, 186, 191, 205, 209, 211]}, "dispersion_cm-1": {"(ζ, 0, 0)": {"ζ = 0": [0, 0, 0, 32, 32, 38, 47, 47, 71, 119, 119, 128, 142, 142, 146, 151, 176, 179, 185, 185, 188, 203, 203, 217], "ζ = 1/4*": [18, 22, 36, 36, 38, 47, 50, 52, 68, 115, 116, 122, 144, 146, 151, 159, 173, 176, 183, 187, 189, 206, 208, 213], "ζ = 1/2*": [19, 29, 33, 39, 42, 51, 57, 69, 88, 106, 107, 117, 145, 153, 162, 163, 167, 175, 178, 188, 190, 206, 213, 215], "ζ = 3/4*": [15, 24, 27, 39, 39, 52, 53, 61, 92, 93, 114, 119, 143, 151, 159, 161, 173, 176, 179, 187, 188, 207, 212, 219], "ζ = 1": [8, 22, 22, 36, 36, 45, 45, 58, 86, 92, 120, 120, 142, 142, 161, 162, 173, 180, 184, 184, 184, 207, 207, 224]}, "(ζ, ζ, 0)": {"ζ = 0": [0, 0, 0, 32, 32, 38, 47, 47, 71, 119, 119, 128, 142, 142, 146, 151, 176, 179, 185, 185, 188, 203, 203, 217], "ζ = 1/8*": [15, 16, 30, 34, 37, 41, 46, 49, 69, 115, 119, 124, 142, 146, 147, 157, 174, 177, 185, 186, 188, 204, 205, 215], "ζ = 1/4*": [24, 30, 34, 38, 39, 44, 46, 61, 71, 108, 118, 119, 143, 146, 154, 163, 173, 178, 180, 186, 191, 207, 209, 210], "ζ = 3/8*": [24, 28, 31, 35, 42, 44, 48, 48, 87, 104, 114, 114, 141, 144, 160, 163, 174, 176, 183, 186, 192, 206, 208, 211], "ζ = 1/2": [21, 26, 29, 32, 34, 43, 47, 51, 92, 108, 109, 112, 140, 144, 161, 163, 171, 176, 186, 186, 191, 205, 209, 211]}, "(0, 0, ζ)": {"ζ = 0": [0, 0, 0, 32, 32, 38, 47, 47, 71, 119, 119, 128, 142, 142, 146, 151, 176, 179, 185, 185, 188, 203, 203, 217], "ζ = 1/4*": [11, 11, 25, 33, 33, 35, 46, 46, 69, 119, 119, 126, 142, 142, 148, 152, 176, 179, 185, 185, 188, 204, 204, 218], "ζ = 1/2*": [18, 18, 27, 35, 35, 44, 44, 48, 64, 117, 120, 120, 142, 142, 154, 155, 175, 181, 184, 184, 185, 205, 205, 221], "ζ = 3/4*": [16, 21, 21, 36, 36, 44, 44, 59, 70, 105, 120, 120, 142, 142, 159, 159, 174, 182, 183, 184, 184, 207, 207, 223], "ζ = 1": [8, 22, 22, 36, 36, 45, 45, 58, 86, 92, 120, 120, 142, 142, 161, 162, 173, 180, 184, 184, 184, 207, 207, 224]}}, "density_of_states": {"bin_width_cm-1": 20, "percent_of_modes": [1, 17, 13, 4, 3, 12, 0, 12, 15, 11, 12, 0]}, "mean_frequency_cm-1": 120, "mean_frequency_by_element_cm-1": {"Ag": 76, "Cu": 121, "Sb": 135, "Se": 138}, "debye_temperature_of_the_mean_frequency_K": 230, "widest_gap_cm-1": 12, "branch_groups": [{"branches": 12, "range_cm-1": [0, 128], "kinetic_energy_percent": {"Ag": 40, "Se": 32, "Cu": 15, "Sb": 13}}, {"branches": 9, "range_cm-1": [140, 192], "kinetic_energy_percent": {"Se": 73, "Cu": 13, "Ag": 13}}, {"branches": 3, "range_cm-1": [203, 224], "kinetic_energy_percent": {"Se": 52, "Sb": 46}}], "zero_point_energy_meV_per_atom": 22.3, "vibrational_free_energy_meV_per_atom": {"50 K": 20, "100 K": 12, "200 K": -17, "298 K": -58, "600 K": -227, "1000 K": -512}, "vibrational_entropy_J_per_K_mol_atoms": {"50 K": 9.8, "100 K": 20.4, "200 K": 35.2, "298 K": 44.6, "600 K": 61.7, "1000 K": 74.4}, "isochoric_heat_capacity_J_per_K_mol_atoms": {"50 K": 11.6, "100 K": 18.9, "200 K": 23.1, "298 K": 24.1, "600 K": 24.7, "1000 K": 24.9}, "isochoric_specific_heat_at_298_K_J_per_g_K": 0.269, "mean_on_site_force_constant_N_per_m": {"Ag": 54, "Cu": 67, "Sb": 170, "Se": 106}, "rms_displacement_along_one_axis_at_298_K_Å": null, "rms_displacement_along_one_axis_at_0_K_Å": null, "rms_displacement_by_axis_at_298_K_Å": null}, "ground_state": {"method": "r²SCAN+rVV10", "program": "dft", "energy_above_hull_meV_per_atom": 58, "magnetic_order": "none"}, "notes_on_the_results": {"notes": ["The zone's boundary is listed only where a wave doubles the cell. The softest mode there has 66% of its kinetic energy on Ag and 34% on Se. Ag moves furthest.", "A mode at Γ or on the zone's boundary is too soft, beside the calculation's noise, to be sure of its frequency or that it's real, so the displacements are unsettled and may be far off, and the sums at 50 to 200 K are less sure than the rest.", "It's calculated as a metal, without LO–TO splitting, so if the real crystal has a gap, the top of each band of modes may be too low."]}, "run_times": {"this_property": ["r²SCAN+rVV10 single point (8 atoms, 512 k-points): 39 s on 4 vCPUs (AMD EPYC).", "r²SCAN+rVV10 single point, 59 runs: from 30 s (8 atoms, 1,152 k-points) to 3.4 min (16 atoms, 576 k-points) on 16 vCPUs (AMD EPYC), summing to 98 min.", "phonopy, phonon spectrum and thermal properties from given force constants (8 atoms): 2 s on 4 vCPUs (AMD EPYC).", "phonopy, phonon density of states from given force constants (8 atoms): 2 s on 4 vCPUs (AMD EPYC).", "phonopy, phonon dispersion from given force constants (8 atoms): 2 s on 4 vCPUs (AMD EPYC).", "Together these used 26 vCPU-hours."]}}